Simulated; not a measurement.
{"series": "The residual resistivity of Mo2N (fcc metal with ordered N in half of its octahedral holes) with defects, about 6 for each 100 of all the crystal's sites", "what_changes": "the defect", "about": "These values are gathered from the members' own records, and the series may have further members that aren't given here. A pair of members is compared in the methods that have both. The methods disagree on it if two put it in opposite orders, each by more than any stated margin, and it's otherwise too close to tell if one is within that margin. Signs are counted likewise. A percentage is null where the mean size is within the margin. Agreement between methods doesn't show that they're right.", "quantities": [{"quantity": "the residual resistivity, in µΩ·cm", "methods_and_checks": ["The Kubo–Greenwood formula on plane-wave DFT in VASP, with our own extrapolation from an added scattering rate η to none, in three random supercells of about 200 sites, with their atoms at rest after relaxations by a learned potential and then PBEsol. The cells' scatter leaves a value unsure by several per cent or more, in all the methods alike, so close members' order is unsure. We didn't calculate whether a crystal would hold so much disorder. We compared about 680 of our results with about 3 defects for each 100 sites, in PBEsol, with the dilute limit by another method and program, which they needn't match exactly. In hosts with ample carriers, about 530 defects with no spin gave a median of 0.99 times that limit, with four fifths between 0.78 and 1.22 times, and all between 0.3 and 2.5. Another 70 weak scatterers, whose limit is under 5 µΩ·cm, gave 0.8 to 2.3 times, and 34 that were run with spin 0.2 to 1.9. In semimetals and other hosts with few carriers, 46 gave 0.1 to 3.3 times. That leaves out the cases that we call unresolved and ten whose guests lay in another place, and no larger amount was compared. The functionals share these errors, so their spread is no bound on them. This method narrowly passed its lab check on crystals. r²SCAN (or PBEsol, for three with moments) was off by a factor of 1.32 on average, where our limit for passing is 1.35, against the measured residual resistivities of 21 crystals with 2 to 26% of vacancies or solutes. It gave 0.6 to 1.3 times the measured value, but 3.5 times for one nitride whose perfect crystal is unstable. It put in the right order all ten pairs that differ only in amount, and whose measured values differ by over 20%. None had interstitials or exchanged atoms, and none was of NiAl, TiN, Ru, Mo, Rh or Ir."], "members": [{"member": "Al on sites of Mo", "note": "Even with no defects, the shaken crystal's atoms ended 0.11 Å (rms) from the sites that another functional gave, so the host is unstable, or its structure depends on the functional. Its own distortion is in these values and in the perfect crystal's. Even the perfect crystal changed its shape by 3% as it relaxed, from the one that another functional gave, and so may no longer have the named structure.", "r²SCAN": 103.0, "PBEsol": 99.9, "LDA": 99.7}, {"member": "Cl on sites of N", "note": "Even with no defects, the shaken crystal's atoms ended 0.11 Å (rms) from the sites that another functional gave, so the host is unstable, or its structure depends on the functional. Its own distortion is in these values and in the perfect crystal's. Even the perfect crystal changed its shape by 3% as it relaxed, from the one that another functional gave, and so may no longer have the named structure. A cell changed its shape by 3%, which a film's surroundings might not allow. A relaxation stopped early, with forces of up to 0.19 eV/Å and pressures of up to 0.2 GPa.", "r²SCAN": 121.0, "PBEsol": 115.0, "LDA": 114.0}, {"member": "H on sites of N", "note": "The perfect crystal should give zero, but gives 6.6 µΩ·cm in r²SCAN, 7.0 µΩ·cm in PBEsol and 7.0 µΩ·cm in LDA, as the fit can take low transitions between a crystal's own bands for scattering, and a distorted host may truly scatter. This value may be too high by about as much. Even with no defects, the shaken crystal's atoms ended 0.11 Å (rms) from the sites that another functional gave, so the host is unstable, or its structure depends on the functional. Its own distortion is in these values and in the perfect crystal's. Even the perfect crystal changed its shape by 3% as it relaxed, from the one that another functional gave, and so may no longer have the named structure.", "r²SCAN": 57.5, "PBEsol": 55.9, "LDA": 55.8}, {"member": "O on sites of N", "note": "The perfect crystal should give zero, but gives 6.6 µΩ·cm in r²SCAN, 7.0 µΩ·cm in PBEsol and 7.0 µΩ·cm in LDA, as the fit can take low transitions between a crystal's own bands for scattering, and a distorted host may truly scatter. This value may be too high by about as much. Even with no defects, the shaken crystal's atoms ended 0.11 Å (rms) from the sites that another functional gave, so the host is unstable, or its structure depends on the functional. Its own distortion is in these values and in the perfect crystal's. Even the perfect crystal changed its shape by 3% as it relaxed, from the one that another functional gave, and so may no longer have the named structure.", "r²SCAN": 51.8, "PBEsol": 50.2, "LDA": 49.9}, {"member": "Si on sites of Mo", "note": "Even with no defects, the shaken crystal's atoms ended 0.11 Å (rms) from the sites that another functional gave, so the host is unstable, or its structure depends on the functional. Its own distortion is in these values and in the perfect crystal's. Even the perfect crystal changed its shape by 3% as it relaxed, from the one that another functional gave, and so may no longer have the named structure. A cell changed its shape by 3%, which a film's surroundings might not allow.", "r²SCAN": 112.0, "PBEsol": 107.0, "LDA": 107.0}, {"member": "vacancies on sites of Mo", "note": "Even with no defects, the shaken crystal's atoms ended 0.11 Å (rms) from the sites that another functional gave, so the host is unstable, or its structure depends on the functional. Its own distortion is in these values and in the perfect crystal's. Even the perfect crystal changed its shape by 3% as it relaxed, from the one that another functional gave, and so may no longer have the named structure.", "r²SCAN": 144.0, "PBEsol": 139.0, "LDA": 138.0}, {"member": "vacancies on sites of N", "note": "The perfect crystal should give zero, but gives 6.6 µΩ·cm in r²SCAN, 7.0 µΩ·cm in PBEsol and 7.0 µΩ·cm in LDA, as the fit can take low transitions between a crystal's own bands for scattering, and a distorted host may truly scatter. This value may be too high by about as much. Even with no defects, the shaken crystal's atoms ended 0.11 Å (rms) from the sites that another functional gave, so the host is unstable, or its structure depends on the functional. Its own distortion is in these values and in the perfect crystal's. Even the perfect crystal changed its shape by 3% as it relaxed, from the one that another functional gave, and so may no longer have the named structure.", "r²SCAN": 70.7, "PBEsol": 68.0, "LDA": 67.7}], "agreement": {"margin": 2.0, "all methods": {"on_each_member's_sign": {"agree": 7, "disagree": 0}, "on_each_pair's_order": {"agree": 21, "disagree": 0}}, "PBEsol against r²SCAN": {"on_each_member's_sign": {"agree": 7, "disagree": 0}, "on_each_pair's_order": {"agree": 21, "disagree": 0}, "mean_difference": -3.57, "mean_absolute_difference_as_percent_of_the_mean_size": 3.8, "mean_absolute_difference_in_changes_between_members_as_percent_of_their_mean_size": 5.0}, "LDA against r²SCAN": {"on_each_member's_sign": {"agree": 7, "disagree": 0}, "on_each_pair's_order": {"agree": 21, "disagree": 0}, "mean_difference": -3.99, "mean_absolute_difference_as_percent_of_the_mean_size": 4.2, "mean_absolute_difference_in_changes_between_members_as_percent_of_their_mean_size": 5.9}}}]}